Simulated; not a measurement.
{"material": "monolayer MoSe₂ on Tl(0001)", "family": "contacts to monolayer semiconductors", "design": {"channel": "MoSe2", "contact": "Tl", "face": null}, "system": "monolayer MoSe₂ on Tl(0001)", "channel": "MoSe₂", "contact": "Tl", "contact_structure": "hcp", "contact_face": "(0001)", "method": "One unstrained sheet on a slab of the contact, relaxed in r²SCAN+rVV10 by our DFT code, with 0.1 eV of Gaussian smearing, from a structure that the learned potential PET-MAD had chosen and relaxed. The Fermi level and the electrostatic potential are from r²SCAN+rVV10 single points in our DFT code. The work of separation is from r²SCAN+rVV10 single points on the whole and its two parts, in our DFT code. The free sheet's HSE06 band edges, from our DFT code, with corrections for spin–orbit coupling and the k-mesh from r²SCAN+rVV10 in VASP 6.6.1 (our patched build), are placed by the electrostatic potential at the sheet's innermost atoms. The values are the cells' weighted mean. The sheet can shift the work function even of this contact's underside, so that is taken from a single point on each bare slab, with the contact's atoms left in place, in r²SCAN+rVV10 in our DFT code. The change in the vacuum level is counted from that bare underside too, so it includes any change that the sheet makes by moving the contact's top atoms.", "check_against_measurements": {"summary": "Against published spectra of 18 monolayers on clean conductors (such as those of Bruix et al.), hole barriers were 0.20 eV off (root mean square, and 0.64 at worst), and the change from one channel to another 0.13 eV off, while three monolayer transistors' electron barriers (Xing et al. and Liu et al.) were 0.16 to 0.63 eV under the calculated ones. The change from one contact to another is much less sure: in those spectra it was 0.23 eV off, no better than predicting no change (0.20), and in devices, mostly of thicker flakes that were calculated as one sheet, it was 0.34 eV off against 0.42, a gain that rests on one laboratory's series, with only 5 of 14 large calculated changes measured at half their size or more. One more measured contact gave no result, as its relaxation didn't settle. A later comparison, with one spectrum each of MoSSe, WSSe, PtTe₂, phosphorene, arsenene and PbI₂ (such as that of Sakano et al.), was worse: their hole barriers were 0.38 eV off (0.73 for phosphorene), and a change of channel 0.41 eV, against 0.73 for predicting none. Beyond those, only the dichalcogenides of Mo and W, PtSe₂, InSe and GaSe were compared. The other properties, the metallic compounds and most of the other contacts weren't.", "properties": {"electron barrier": {"bar": "missed, with an error of 0.23 eV in a change of contact in spectra, against 0.20 for predicting no change, though it met the bar in devices and, over all the spectra, for a change of channel", "least_change_taken_as_resolved": "0.45 eV"}, "hole barrier": {"bar": "missed, with an error of 0.23 eV in a change of contact in spectra, against 0.20 for predicting no change, though it met the bar in devices and, over all the spectra, for a change of channel", "least_change_taken_as_resolved": "0.45 eV"}}, "failed": {"a barrier's change between two contacts, against spectra": "an error in a change of 0.23 eV, against a bar of 0.40 and 0.20 for predicting no change, though it beat that against devices"}}, "limits": "This is an ideal, clean and static contact to an undoped sheet, unlike a metal that is evaporated straight onto one. The free sheet's edges are moved rigidly, which leaves out the contact's screening of the gap and the mixing of their states. Barriers read from transistors can be far lower. Only pure Fe, Co and Ni have spin, and no charge density wave is looked for, though a contact's free top layer can relax into one. A thin slab's work function and the change in its vacuum level swing with its thickness, and the sheet can settle differently on each slab. Here the two slabs' changes are 0.23 eV apart (6.4% of the work function).", "definitions": "The electron barrier is the sheet's conduction edge less the Fermi level, and the hole barrier the Fermi level less its valence edge. The spacing is between the two facing planes of atoms. The work of separation parts the two without letting either relax.", "free_sheet": {"structure": "2H", "lattice_A": [3.304, 3.304], "ionisation_energy_eV": 5.622, "electron_affinity_eV": 3.817}, "values": {"electron_barrier_eV": 0.335, "hole_barrier_eV": 1.47, "work_function_of_slab_underside_eV": 3.558, "vacuum_level_change_on_adding_sheet_eV": 0.604, "rigid_work_of_separation_J_per_m2": 0.476, "spacing_between_outer_planes_A": 3.167}, "cells": [{"contact_thickness": "4 planes", "contact_strains": [-0.0198, -0.0198], "area_A2": 122.88, "weight": 0.5, "values": {"electron_barrier_eV": 0.342, "hole_barrier_eV": 1.463, "work_function_of_slab_underside_eV": 3.451, "vacuum_level_change_on_adding_sheet_eV": 0.717, "rigid_work_of_separation_J_per_m2": 0.493, "spacing_between_outer_planes_A": 3.186}, "largest_force_eV_per_A": 0.015, "structure_from_learned_potential": {"cell_A": [[-3.304, 11.444, 0.0], [-8.259, -8.583, 0.0], [0.0, 0.0, 29.136]], "symbols": ["Mo", "Se", "Se", "Mo", "Se", "Se", "Mo", "Se", "Se", "Mo", "Se", "Se", "Mo", "Se", "Se", "Mo", "Se", "Se", "Mo", "Se", "Se", "Mo", "Se", "Se", "Mo", "Se", "Se", "Mo", "Se", "Se", "Mo", "Se", "Se", "Mo", "Se", "Se", "Mo", "Se", "Se", "Tl", "Tl", "Tl", "Tl", "Tl", "Tl", "Tl", "Tl", "Tl", "Tl", "Tl", "Tl", "Tl", "Tl", "Tl", "Tl", "Tl", "Tl", "Tl", "Tl", "Tl", "Tl", "Tl", "Tl", "Tl", "Tl", "Tl", "Tl", "Tl", "Tl", "Tl", "Tl", "Tl", "Tl", "Tl", "Tl", "Tl", "Tl", "Tl", "Tl", "Tl", "Tl", "Tl", "Tl", "Tl", "Tl", "Tl", "Tl"], "positions_A": [[-11.106, -5.918, 20.476], [-11.106, -4.013, 22.134], [-11.106, -4.013, 18.819], [-12.757, -3.06, 20.476], [-12.758, -1.153, 22.134], [-12.758, -1.153, 18.824], [-14.409, -0.198, 20.477], [-14.41, 1.71, 22.136], [-14.407, 1.711, 18.826], [-9.456, -3.058, 20.476], [-9.456, -1.152, 22.134], [-9.456, -1.15, 18.819], [-11.106, -0.198, 20.475], [-11.107, 1.71, 22.134], [-11.104, 1.71, 18.821], [-12.757, 2.665, 20.476], [-12.759, 4.572, 22.134], [-12.754, 4.572, 18.822], [-7.804, -0.196, 20.475], [-7.804, 1.71, 22.133], [-7.803, 1.71, 18.82], [-9.455, 2.664, 20.475], [-9.456, 4.571, 22.134], [-9.453, 4.573, 18.822], [-11.107, 5.526, 20.476], [-11.108, 7.432, 22.135], [-11.106, 7.435, 18.822], [-4.498, -0.195, 20.477], [-4.499, 1.711, 22.135], [-4.496, 1.71, 18.821], [-6.151, 2.663, 20.475], [-6.151, 4.57, 22.134], [-6.152, 4.568, 18.822], [-7.804, 5.524, 20.476], [-7.804, 7.432, 22.136], [-7.803, 7.433, 18.826], [-9.456, 8.387, 20.476], [-9.456, 10.294, 22.135], [-9.454, 10.297, 18.825], [-7.436, 7.16, 15.548], [-7.427, -5.222, 15.571], [0.002, -0.008, 15.564], [-3.302, -0.961, 15.548], [-6.597, -1.894, 15.558], [-2.467, 2.377, 15.574], [-5.775, 1.437, 15.571], [-9.079, 0.476, 15.569], [-1.67, 5.734, 15.574], [-4.975, 4.77, 15.566], [-8.275, 3.824, 15.561], [-4.143, 8.11, 15.551], [-6.057, -3.815, 12.629], [-9.36, -4.768, 12.629], [-1.927, 0.477, 12.629], [-5.231, -0.477, 12.629], [-8.534, -1.43, 12.629], [-4.405, 2.861, 12.629], [-7.708, 1.907, 12.629], [-11.012, 0.954, 12.629], [-3.579, 6.199, 12.629], [-6.883, 5.245, 12.629], [-6.883, -7.153, 12.629], [-2.753, -2.861, 12.629], [-7.433, 7.153, 9.844], [-7.433, -5.245, 9.844], [0.0, 0.0, 9.844], [-3.304, -0.954, 9.844], [-6.607, -1.907, 9.844], [-2.478, 2.384, 9.844], [-5.781, 1.43, 9.844], [-9.085, 0.477, 9.844], [-1.652, 5.722, 9.844], [-4.956, 4.768, 9.844], [-8.259, 3.815, 9.844], [-4.13, 8.106, 9.844], [-6.057, -3.815, 7.0], [-9.36, -4.768, 7.0], [-1.927, 0.477, 7.0], [-5.231, -0.477, 7.0], [-8.534, -1.43, 7.0], [-4.405, 2.861, 7.0], [-7.708, 1.907, 7.0], [-11.012, 0.954, 7.0], [-3.579, 6.199, 7.0], [-6.883, 5.245, 7.0], [-6.883, -7.153, 7.0], [-2.753, -2.861, 7.0]]}, "structure_after_dft": {"cell_A": [[-3.304, 11.444, 0.0], [-8.259, -8.583, 0.0], [0.0, 0.0, 29.136]], "symbols": ["Mo", "Se", "Se", "Mo", "Se", "Se", "Mo", "Se", "Se", "Mo", "Se", "Se", "Mo", "Se", "Se", "Mo", "Se", "Se", "Mo", "Se", "Se", "Mo", "Se", "Se", "Mo", "Se", "Se", "Mo", "Se", "Se", "Mo", "Se", "Se", "Mo", "Se", "Se", "Mo", "Se", "Se", "Tl", "Tl", "Tl", "Tl", "Tl", "Tl", "Tl", "Tl", "Tl", "Tl", "Tl", "Tl", "Tl", "Tl", "Tl", "Tl", "Tl", "Tl", "Tl", "Tl", "Tl", "Tl", "Tl", "Tl", "Tl", "Tl", "Tl", "Tl", "Tl", "Tl", "Tl", "Tl", "Tl", "Tl", "Tl", "Tl", "Tl", "Tl", "Tl", "Tl", "Tl", "Tl", "Tl", "Tl", "Tl", "Tl", "Tl", "Tl"], "positions_A": [[-11.099, -5.915, 20.346], [-11.101, -4.009, 22.004], [-11.104, -4.009, 18.678], [-12.755, -3.059, 20.348], [-12.751, -1.151, 22.008], [-12.759, -1.152, 18.692], [-14.405, -0.195, 20.356], [-14.402, 1.717, 22.01], [-14.4, 1.711, 18.697], [-9.452, -3.054, 20.345], [-9.449, -1.147, 22.002], [-9.451, -1.147, 18.677], [-11.101, -0.196, 20.346], [-11.097, 1.713, 22.002], [-11.101, 1.709, 18.679], [-12.749, 2.669, 20.348], [-12.752, 4.577, 22.004], [-12.75, 4.574, 18.68], [-7.799, -0.191, 20.343], [-7.799, 1.716, 21.999], [-7.797, 1.716, 18.671], [-9.45, 2.668, 20.34], [-9.453, 4.574, 22.002], [-9.453, 4.579, 18.677], [-11.103, 5.532, 20.345], [-11.106, 7.438, 22.005], [-11.102, 7.443, 18.682], [-4.492, -0.19, 20.35], [-4.493, 1.719, 22.004], [-4.49, 1.714, 18.68], [-6.146, 2.667, 20.342], [-6.149, 4.572, 22.004], [-6.152, 4.576, 18.682], [-7.802, 5.528, 20.348], [-7.802, 7.436, 22.01], [-7.802, 7.441, 18.697], [-9.454, 8.394, 20.351], [-9.452, 10.303, 22.006], [-9.445, 10.303, 18.688], [-7.418, 7.145, 15.455], [-7.416, -5.246, 15.503], [0.009, 0.026, 15.506], [-3.314, -0.95, 15.456], [-6.627, -1.916, 15.48], [-2.481, 2.383, 15.51], [-5.798, 1.408, 15.513], [-9.102, 0.492, 15.532], [-1.66, 5.732, 15.515], [-4.945, 4.757, 15.499], [-8.236, 3.807, 15.524], [-4.131, 8.13, 15.472], [-6.057, -3.815, 12.663], [-9.36, -4.768, 12.663], [-1.927, 0.477, 12.663], [-5.231, -0.477, 12.663], [-8.534, -1.43, 12.663], [-4.405, 2.861, 12.663], [-7.708, 1.907, 12.663], [-11.012, 0.954, 12.663], [-3.579, 6.199, 12.663], [-6.883, 5.245, 12.663], [-6.883, -7.153, 12.663], [-2.753, -2.861, 12.663], [-7.433, 7.153, 10.053], [-7.433, -5.245, 10.053], [0.0, 0.0, 10.053], [-3.304, -0.954, 10.053], [-6.607, -1.907, 10.053], [-2.478, 2.384, 10.053], [-5.781, 1.43, 10.053], [-9.085, 0.477, 10.053], [-1.652, 5.722, 10.053], [-4.956, 4.768, 10.053], [-8.259, 3.815, 10.053], [-4.13, 8.106, 10.053], [-6.057, -3.815, 7.272], [-9.36, -4.768, 7.272], [-1.927, 0.477, 7.272], [-5.231, -0.477, 7.272], [-8.534, -1.43, 7.272], [-4.405, 2.861, 7.272], [-7.708, 1.907, 7.272], [-11.012, 0.954, 7.272], [-3.579, 6.199, 7.272], [-6.883, 5.245, 7.272], [-6.883, -7.153, 7.272], [-2.753, -2.861, 7.272]]}}, {"contact_thickness": "5 planes", "contact_strains": [-0.0198, -0.0198], "area_A2": 122.88, "weight": 0.5, "values": {"electron_barrier_eV": 0.328, "hole_barrier_eV": 1.477, "work_function_of_slab_underside_eV": 3.664, "vacuum_level_change_on_adding_sheet_eV": 0.491, "rigid_work_of_separation_J_per_m2": 0.458, "spacing_between_outer_planes_A": 3.148}, "largest_force_eV_per_A": 0.007, "structure_from_learned_potential": {"cell_A": [[-3.304, 11.444, 0.0], [-8.259, -8.583, 0.0], [0.0, 0.0, 32.039]], "symbols": ["Mo", "Se", "Se", "Mo", "Se", "Se", "Mo", "Se", "Se", "Mo", "Se", "Se", "Mo", "Se", "Se", "Mo", "Se", "Se", "Mo", "Se", "Se", "Mo", "Se", "Se", "Mo", "Se", "Se", "Mo", "Se", "Se", "Mo", "Se", "Se", "Mo", "Se", "Se", "Mo", "Se", "Se", "Tl", "Tl", "Tl", "Tl", "Tl", "Tl", "Tl", "Tl", "Tl", "Tl", "Tl", "Tl", "Tl", "Tl", "Tl", "Tl", "Tl", "Tl", "Tl", "Tl", "Tl", "Tl", "Tl", "Tl", "Tl", "Tl", "Tl", "Tl", "Tl", "Tl", "Tl", "Tl", "Tl", "Tl", "Tl", "Tl", "Tl", "Tl", "Tl", "Tl", "Tl", "Tl", "Tl", "Tl", "Tl", "Tl", "Tl", "Tl", "Tl", "Tl", "Tl", "Tl", "Tl", "Tl", "Tl", "Tl", "Tl", "Tl", "Tl", "Tl"], "positions_A": [[-11.116, -5.916, 23.38], [-11.116, -4.011, 25.038], [-11.116, -4.011, 21.724], [-12.767, -3.058, 23.379], [-12.768, -1.151, 25.038], [-12.768, -1.151, 21.727], [-14.42, -0.196, 23.38], [-14.419, 1.712, 25.039], [-14.417, 1.712, 21.729], [-9.466, -3.056, 23.379], [-9.466, -1.15, 25.037], [-9.466, -1.148, 21.723], [-11.116, -0.196, 23.378], [-11.117, 1.711, 25.037], [-11.114, 1.712, 21.725], [-12.767, 2.667, 23.379], [-12.768, 4.573, 25.038], [-12.764, 4.574, 21.726], [-7.814, -0.194, 23.378], [-7.813, 1.711, 25.036], [-7.813, 1.712, 21.724], [-9.464, 2.666, 23.378], [-9.466, 4.573, 25.038], [-9.463, 4.575, 21.725], [-11.117, 5.529, 23.38], [-11.118, 7.434, 25.038], [-11.116, 7.437, 21.726], [-4.508, -0.193, 23.38], [-4.508, 1.713, 25.038], [-4.506, 1.712, 21.725], [-6.161, 2.665, 23.378], [-6.161, 4.572, 25.038], [-6.162, 4.57, 21.726], [-7.813, 5.527, 23.38], [-7.814, 7.434, 25.039], [-7.813, 7.435, 21.729], [-9.466, 8.389, 23.38], [-9.465, 10.295, 25.038], [-9.463, 10.299, 21.728], [-7.449, 7.165, 18.446], [-7.441, -5.213, 18.473], [-0.006, -0.006, 18.465], [-3.308, -0.955, 18.446], [-6.607, -1.886, 18.457], [-2.474, 2.381, 18.476], [-5.782, 1.444, 18.472], [-9.086, 0.48, 18.47], [-1.684, 5.739, 18.477], [-4.989, 4.772, 18.468], [-8.29, 3.829, 18.459], [-4.153, 8.111, 18.45], [-6.057, -3.815, 15.532], [-9.36, -4.768, 15.532], [-1.927, 0.477, 15.532], [-5.231, -0.477, 15.532], [-8.534, -1.43, 15.532], [-4.405, 2.861, 15.532], [-7.708, 1.907, 15.532], [-11.012, 0.954, 15.532], [-3.579, 6.199, 15.532], [-6.883, 5.245, 15.532], [-6.883, -7.153, 15.532], [-2.753, -2.861, 15.532], [-7.433, 7.153, 12.692], [-7.433, -5.245, 12.692], [0.0, 0.0, 12.692], [-3.304, -0.954, 12.692], [-6.607, -1.907, 12.692], [-2.478, 2.384, 12.692], [-5.781, 1.43, 12.692], [-9.085, 0.477, 12.692], [-1.652, 5.722, 12.692], [-4.956, 4.768, 12.692], [-8.259, 3.815, 12.692], [-4.13, 8.106, 12.692], [-6.057, -3.815, 9.864], [-9.36, -4.768, 9.864], [-1.927, 0.477, 9.864], [-5.231, -0.477, 9.864], [-8.534, -1.43, 9.864], [-4.405, 2.861, 9.864], [-7.708, 1.907, 9.864], [-11.012, 0.954, 9.864], [-3.579, 6.199, 9.864], [-6.883, 5.245, 9.864], [-6.883, -7.153, 9.864], [-2.753, -2.861, 9.864], [-7.433, 7.153, 7.0], [-7.433, -5.245, 7.0], [0.0, 0.0, 7.0], [-3.304, -0.954, 7.0], [-6.607, -1.907, 7.0], [-2.478, 2.384, 7.0], [-5.781, 1.43, 7.0], [-9.085, 0.477, 7.0], [-1.652, 5.722, 7.0], [-4.956, 4.768, 7.0], [-8.259, 3.815, 7.0], [-4.13, 8.106, 7.0]]}, "structure_after_dft": {"cell_A": [[-3.304, 11.444, 0.0], [-8.259, -8.583, 0.0], [0.0, 0.0, 32.039]], "symbols": ["Mo", "Se", "Se", "Mo", "Se", "Se", "Mo", "Se", "Se", "Mo", "Se", "Se", "Mo", "Se", "Se", "Mo", "Se", "Se", "Mo", "Se", "Se", "Mo", "Se", "Se", "Mo", "Se", "Se", "Mo", "Se", "Se", "Mo", "Se", "Se", "Mo", "Se", "Se", "Mo", "Se", "Se", "Tl", "Tl", "Tl", "Tl", "Tl", "Tl", "Tl", "Tl", "Tl", "Tl", "Tl", "Tl", "Tl", "Tl", "Tl", "Tl", "Tl", "Tl", "Tl", "Tl", "Tl", "Tl", "Tl", "Tl", "Tl", "Tl", "Tl", "Tl", "Tl", "Tl", "Tl", "Tl", "Tl", "Tl", "Tl", "Tl", "Tl", "Tl", "Tl", "Tl", "Tl", "Tl", "Tl", "Tl", "Tl", "Tl", "Tl", "Tl", "Tl", "Tl", "Tl", "Tl", "Tl", "Tl", "Tl", "Tl", "Tl", "Tl", "Tl", "Tl"], "positions_A": [[-11.108, -5.912, 23.118], [-11.111, -4.007, 24.777], [-11.114, -4.008, 21.451], [-12.765, -3.059, 23.121], [-12.761, -1.15, 24.78], [-12.768, -1.152, 21.466], [-14.415, -0.193, 23.128], [-14.411, 1.718, 24.781], [-14.409, 1.713, 21.472], [-9.462, -3.052, 23.118], [-9.458, -1.145, 24.775], [-9.46, -1.146, 21.45], [-11.11, -0.196, 23.118], [-11.106, 1.714, 24.774], [-11.11, 1.709, 21.452], [-12.757, 2.671, 23.121], [-12.761, 4.579, 24.777], [-12.759, 4.576, 21.453], [-7.809, -0.188, 23.115], [-7.808, 1.718, 24.77], [-7.806, 1.718, 21.443], [-9.459, 2.67, 23.112], [-9.464, 4.575, 24.774], [-9.464, 4.58, 21.45], [-11.113, 5.534, 23.118], [-11.116, 7.44, 24.778], [-11.113, 7.445, 21.455], [-4.5, -0.187, 23.123], [-4.502, 1.721, 24.776], [-4.498, 1.717, 21.454], [-6.155, 2.67, 23.114], [-6.16, 4.574, 24.776], [-6.163, 4.578, 21.454], [-7.812, 5.53, 23.12], [-7.813, 7.438, 24.781], [-7.813, 7.443, 21.472], [-9.464, 8.397, 23.124], [-9.461, 10.306, 24.778], [-9.454, 10.307, 21.462], [-7.41, 7.138, 18.269], [-7.409, -5.254, 18.313], [0.009, 0.032, 18.318], [-3.324, -0.949, 18.266], [-6.633, -1.923, 18.291], [-2.486, 2.382, 18.315], [-5.81, 1.402, 18.33], [-9.105, 0.496, 18.347], [-1.658, 5.734, 18.321], [-4.941, 4.756, 18.308], [-8.23, 3.8, 18.341], [-4.127, 8.141, 18.284], [-6.057, -3.815, 15.528], [-9.36, -4.768, 15.528], [-1.927, 0.477, 15.528], [-5.231, -0.477, 15.528], [-8.534, -1.43, 15.528], [-4.405, 2.861, 15.528], [-7.708, 1.907, 15.528], [-11.012, 0.954, 15.528], [-3.579, 6.199, 15.528], [-6.883, 5.245, 15.528], [-6.883, -7.153, 15.528], [-2.753, -2.861, 15.528], [-7.433, 7.153, 12.872], [-7.433, -5.245, 12.872], [0.0, 0.0, 12.872], [-3.304, -0.954, 12.872], [-6.607, -1.907, 12.872], [-2.478, 2.384, 12.872], [-5.781, 1.43, 12.872], [-9.085, 0.477, 12.872], [-1.652, 5.722, 12.872], [-4.956, 4.768, 12.872], [-8.259, 3.815, 12.872], [-4.13, 8.106, 12.872], [-6.057, -3.815, 10.231], [-9.36, -4.768, 10.231], [-1.927, 0.477, 10.231], [-5.231, -0.477, 10.231], [-8.534, -1.43, 10.231], [-4.405, 2.861, 10.231], [-7.708, 1.907, 10.231], [-11.012, 0.954, 10.231], [-3.579, 6.199, 10.231], [-6.883, 5.245, 10.231], [-6.883, -7.153, 10.231], [-2.753, -2.861, 10.231], [-7.433, 7.153, 7.486], [-7.433, -5.245, 7.486], [0.0, 0.0, 7.486], [-3.304, -0.954, 7.486], [-6.607, -1.907, 7.486], [-2.478, 2.384, 7.486], [-5.781, 1.43, 7.486], [-9.085, 0.477, 7.486], [-1.652, 5.722, 7.486], [-4.956, 4.768, 7.486], [-8.259, 3.815, 7.486], [-4.13, 8.106, 7.486]]}}], "run_times": ["starting structure from the learned potential PET-MAD, 2 runs (87 to 99 atoms): 31 to 33 s each on 16 vCPUs (Intel Xeon).", "r²SCAN+rVV10 relaxation in our DFT code (87 atoms): 1,409 s on 16 vCPUs (Intel Xeon).", "r²SCAN+rVV10 single point in our DFT code, 2 runs (87 to 99 atoms): 103 to 207 s each on 60 vCPUs (AMD EPYC).", "r²SCAN+rVV10 single points on the whole and its two parts in our DFT code (87 atoms): 395 s on 16 vCPUs (Intel Xeon).", "r²SCAN+rVV10 relaxation in our DFT code (99 atoms): 659 s on 60 vCPUs (AMD EPYC).", "r²SCAN+rVV10 single points on the whole and its two parts in our DFT code (99 atoms): 240 s on 60 vCPUs (AMD EPYC).", "single point in r²SCAN+rVV10, in our DFT code, 2 runs (48 to 60 atoms): 72 to 93 s each on 16 vCPUs (AMD EPYC, Intel Xeon)."]}